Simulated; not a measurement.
{"material": "amorphous SiO₂/largely crystalline HfO₂ with an oxide layer of 50% In and 50% Th", "family": "dipole layers between amorphous silica and largely crystalline hafnia", "design": {"dopant": "Th", "codopant": "In", "share": 50}, "added_cations_1e14_per_cm2": {"In": 3.63, "Th": 3.63}, "method": "Learned potentials made this structure. NEP89 quenched the two films, and PET-MAD relaxed them, and then, with every mass set to 25 u, melted the middle of the stack at 5000 K, held it at 3200 K for 4.5 ps, cooled it to 1400 K in 9 ps and then to 100 K, and relaxed it. r²SCAN at 500 eV (PAW, Γ point, dipole correction) then relaxed it for up to 12 steps, towards 0.12 eV/Å. Atoms tagged 0 stayed where the potentials put them, and those tagged 2 moved as one body. The undoped stacks' and crystalline oxides' values were calculated beforehand in the DFT code, with the same PAW files. A threshold shift is the vacuum step of a blank, which is the same stack with a layer of HfO₂, less this stack's.", "check_against_measurements": "This method missed its check: for six elements, differences between mean shifts were 0.32 V off, where 0.25 was allowed and predicting no change gives 0.44. That supports a large change's direction, and not its size. The other quantities are unchecked. No measured shift was compared for In. No measured shift was compared for Th.", "limits": "There is no silicon channel, gate metal or fixed charge, and the layer was put at the interface by hand. The potentials have no explicit long-range electrostatics. PET-MAD's energies favour large dipoles more than r²SCAN's do, so it probably exaggerates differences between layers. The slab's free faces can set its gap. The melt's height is fixed by an assumed volume for each oxide, which the added thickness mostly repeats.", "note": "This is one small glass. Its step scatters from glass to glass by 0.6 to 1.2 V, depending on the layer, so only the mean of many is a prediction. A state's shares are as the DFT code divides it among the atoms, and another division would give other shares.", "zero_of_the_shifts": "The blank only adds HfO₂ to HfO₂, which should shift nothing, yet its vacuum step lies 0.26 ± 0.05 V from that of the stack with no layer, for an unknown cause. So the zero of these shifts is unsure by about that much, and those from the blank were mostly more negative than the measured ones. This layer's mean shift is negative from the blank and positive from the stack with no layer, so the calculation doesn't show which way it moves a threshold.", "threshold_shift_of_all_cells_V": {"mean": -0.2, "standard_error": 0.065, "cells": 126, "mean_from_the_stack_with_no_layer": 0.063}, "r2SCAN": {"vacuum_step_hafnia_less_silica_eV": -2.546, "slab_gap_eV": 3.422, "highest_filled_state_shares": {"O": 0.96, "Si": 0.03, "Hf": 0.0, "Th": 0.0, "In": 0.01}, "lowest_empty_state_shares": {"O": 0.55, "Si": 0.01, "Hf": 0.08, "Th": 0.02, "In": 0.33}, "threshold_shift_V": 0.987, "largest_force_left_eV_per_angstrom": 1.648, "dopants": {"In": {"effective_coordination_number": 4.59, "oxygen_bond_angstrom": 2.128, "share_of_its_oxygens_on_Si": 0.38, "share_of_its_oxygens_on_Hf": 0.5}, "Th": {"effective_coordination_number": 6.4, "oxygen_bond_angstrom": 2.36, "share_of_its_oxygens_on_Si": 0.35, "share_of_its_oxygens_on_Hf": 0.7}}, "Si_O_Si_bridges": 41, "oxygens_on_one_Si": 14, "O_O_bonds": 0}, "structure_from_the_learned_potentials": {"cell_angstrom": [10.5, 10.5, 30.0], "elements": "O O Si O O O O Si Si O O Si O O O Si O O Si Si Si O O Si O O O Si O O Si Si O O O O O Si Si O O O Si Si O O Si O O Si O O O O O O O O O Si O Si Si O O O O Si Si O O Si O Hf O Hf O Hf Hf O O Hf Hf O O O O Hf O O O O O O O Hf O Hf O Hf O Hf O O Hf O O Hf O O O Hf O Hf O O O O O Hf O O O Hf O O O O Hf Hf O Hf Hf Hf O O O Hf O O O O O Hf O Th O In O O Th Th O O O O O In O In O O O In Th O", "tags": "0111010001010011100100100000110011000100101011101110101000011010111101111122111211212222112221121111121221112222222211111211121212211212222112221111111111111111111111", "positions_angstrom": [[2.293, 9.936, 7.454], [6.813, 0.065, 10.834], [6.609, 9.058, 11.465], [2.331, 5.141, 11.428], [10.026, 10.475, 7.66], [0.211, 5.964, 12.698], [7.614, 9.796, 6.351], [3.198, 8.731, 6.86], [0.568, 2.601, 8.927], [2.924, 0.024, 12.482], [9.346, 1.275, 5.563], [3.749, 9.696, 11.399], [1.461, 1.271, 8.935], [9.196, 4.045, 5.694], [4.153, 4.87, 13.412], [6.439, 6.312, 10.082], [8.089, 5.457, 13.41], [6.15, 9.936, 8.506], [1.002, 10.329, 8.354], [7.709, 4.531, 12.129], [3.392, 6.002, 7.736], [3.493, 7.612, 8.013], [8.667, 3.265, 12.095], [0.441, 7.893, 6.06], [5.853, 1.203, 6.545], [0.282, 7.858, 7.701], [1.754, 5.787, 7.803], [6.083, 5.442, 7.002], [7.686, 5.446, 10.756], [4.28, 0.212, 10.199], [0.398, 6.431, 8.512], [9.341, 2.633, 6.483], [5.16, 5.829, 10.998], [4.068, 3.476, 10.986], [2.081, 8.043, 5.788], [0.166, 2.857, 7.385], [4.703, 9.292, 6.378], [2.96, 4.285, 10.107], [6.062, 10.117, 6.89], [10.09, 9.16, 5.478], [2.9, 9.656, 16.803], [6.029, 2.026, 9.005], [6.407, 8.094, 15.789], [9.2, 10.286, 6.254], [0.766, 9.457, 9.668], [1.61, 3.707, 9.463], [1.234, 8.288, 10.648], [9.614, 5.577, 7.916], [9.983, 0.961, 12.186], [4.842, 4.534, 11.989], [9.842, 2.508, 9.957], [6.267, 6.156, 8.445], [0.738, 3.241, 12.129], [4.55, 5.86, 6.535], [2.842, 8.44, 10.815], [10.116, 6.56, 5.548], [7.469, 5.895, 6.228], [5.995, 3.833, 7.006], [8.076, 2.392, 7.463], [5.788, 0.526, 9.66], [7.721, 8.757, 12.552], [9.087, 5.544, 6.339], [9.929, 2.427, 11.586], [3.85, 4.76, 8.706], [0.501, 8.596, 12.042], [6.54, 8.009, 17.4], [6.71, 7.88, 10.325], [1.209, 4.729, 12.606], [6.465, 2.39, 7.488], [6.26, 3.856, 12.36], [0.648, 6.856, 10.037], [3.562, 8.312, 16.144], [6.441, 4.57, 20.924], [2.684, 8.619, 18.89], [4.654, 0.588, 22.512], [8.146, 1.85, 24.091], [3.556, 7.364, 17.486], [0.45, 2.8, 15.422], [0.975, 9.962, 16.217], [6.392, 3.001, 24.52], [4.733, 4.268, 18.755], [9.948, 8.981, 18.877], [9.893, 4.435, 22.989], [9.952, 10.112, 20.702], [4.654, 5.838, 22.506], [9.9, 0.559, 24.465], [1.143, 0.593, 22.508], [4.648, 7.097, 24.088], [10.352, 2.292, 20.007], [4.95, 8.732, 15.468], [9.902, 8.25, 24.518], [8.15, 8.566, 22.705], [4.651, 8.564, 22.7], [6.386, 10.002, 20.893], [1.001, 2.644, 17.405], [4.647, 1.85, 24.091], [6.066, 1.632, 17.057], [4.644, 5.53, 20.359], [8.527, 7.638, 19.529], [6.45, 3.248, 18.093], [1.271, 10.211, 18.788], [1.144, 1.85, 24.09], [4.619, 9.56, 19.046], [1.143, 3.317, 22.698], [1.146, 7.101, 24.085], [2.995, 1.864, 19.698], [7.567, 9.092, 15.291], [1.346, 5.972, 20.402], [6.403, 0.56, 24.463], [4.646, 3.312, 22.696], [2.896, 5.808, 24.45], [9.899, 9.687, 22.992], [8.142, 5.843, 22.508], [2.895, 4.431, 22.986], [8.144, 3.316, 22.7], [1.138, 5.841, 22.505], [8.38, 2.304, 18.191], [6.028, 1.952, 19.793], [2.846, 9.967, 20.87], [9.939, 3.727, 18.531], [2.857, 4.593, 20.888], [2.897, 8.248, 24.516], [9.802, 10.292, 17.199], [4.597, 0.612, 20.347], [0.854, 7.817, 19.9], [6.397, 5.808, 24.464], [1.181, 5.017, 18.597], [6.397, 8.25, 24.522], [6.512, 8.65, 19.218], [6.402, 9.683, 22.994], [8.155, 0.592, 22.509], [1.272, 0.88, 20.368], [7.984, 5.862, 20.342], [6.395, 4.435, 22.99], [9.16, 2.04, 15.218], [9.894, 3.002, 24.518], [2.897, 0.558, 24.458], [8.148, 7.098, 24.092], [2.896, 2.999, 24.516], [9.908, 5.004, 20.641], [9.852, 4.345, 16.536], [1.149, 8.567, 22.694], [9.893, 5.809, 24.46], [2.9, 9.683, 22.991], [3.215, 6.985, 20.069], [7.877, 0.628, 16.319], [1.355, 1.079, 15.012], [4.806, 5.041, 15.308], [0.783, 8.098, 17.414], [8.056, 4.721, 18.699], [1.215, 6.111, 16.181], [9.379, 7.624, 13.384], [6.49, 4.166, 16.256], [6.376, 6.571, 15.226], [0.204, 9.205, 14.602], [7.949, 10.057, 18.742], [6.124, 6.949, 20.181], [1.009, 10.478, 13.03], [1.3, 4.359, 14.296], [2.818, 3.471, 18.224], [9.625, 6.701, 15.482], [2.588, 7.525, 15.124], [3.104, 4.569, 16.429], [8.122, 5.236, 15.517], [8.155, 1.183, 20.269], [5.088, 9.03, 12.05]]}, "structure_after_r2SCAN": {"cell_angstrom": [10.5, 10.5, 30.0], "elements": "O O Si O O O O Si Si O O Si O O O Si O O Si Si Si O O Si O O O Si O O Si Si O O O O O Si Si O O O Si Si O O Si O O Si O O O O O O O O O Si O Si Si O O O O Si Si O O Si O Hf O Hf O Hf Hf O O Hf Hf O O O O Hf O O O O O O O Hf O Hf O Hf O Hf O O Hf O O Hf O O O Hf O Hf O O O O O Hf O O O Hf O O O O Hf Hf O Hf Hf Hf O O O Hf O O O O O Hf O Th O In O O Th Th O O O O O In O In O O O In Th O", "tags": "0111010001010011100100100000110011000100101011101110101000011010111101111122111211212222112221121111121221112222222211111211121212211212222112221111111111111111111111", "positions_angstrom": [[2.293, 9.936, 7.454], [6.823, 0.097, 10.826], [6.661, 9.059, 11.376], [2.371, 5.239, 11.346], [10.026, 10.475, 7.66], [0.929, 6.277, 13.384], [7.614, 9.796, 6.351], [3.198, 8.731, 6.86], [0.568, 2.601, 8.927], [2.998, 0.002, 12.395], [9.346, 1.275, 5.563], [3.787, 9.633, 11.322], [1.461, 1.271, 8.935], [9.196, 4.045, 5.694], [4.096, 5.413, 13.429], [6.484, 6.386, 10.041], [8.57, 5.428, 13.269], [6.15, 9.936, 8.506], [1.002, 10.329, 8.354], [7.727, 4.609, 12.149], [3.392, 6.002, 7.736], [3.493, 7.612, 8.013], [8.337, 3.152, 11.962], [0.441, 7.893, 6.06], [5.853, 1.203, 6.545], [0.282, 7.858, 7.701], [1.754, 5.787, 7.803], [6.083, 5.442, 7.002], [7.654, 5.456, 10.746], [4.28, 0.175, 10.136], [0.398, 6.431, 8.512], [9.341, 2.633, 6.483], [5.172, 6.05, 10.956], [4.182, 3.675, 11.11], [2.081, 8.043, 5.788], [0.166, 2.857, 7.385], [4.703, 9.292, 6.378], [3.02, 4.292, 10.11], [6.062, 10.117, 6.89], [10.09, 9.16, 5.478], [3.406, 9.711, 16.612], [6.029, 2.026, 9.005], [6.658, 7.992, 15.56], [9.2, 10.286, 6.254], [0.777, 9.443, 9.656], [1.694, 3.624, 9.509], [1.233, 8.273, 10.632], [9.614, 5.577, 7.916], [10.134, 1.218, 12.162], [4.81, 4.894, 12.059], [9.801, 2.608, 9.9], [6.267, 6.156, 8.445], [0.345, 3.794, 11.985], [4.55, 5.86, 6.535], [2.841, 8.388, 10.779], [10.116, 6.56, 5.548], [7.469, 5.895, 6.228], [5.995, 3.833, 7.006], [8.076, 2.392, 7.463], [5.792, 0.532, 9.647], [7.758, 8.717, 12.466], [9.087, 5.544, 6.339], [9.792, 2.628, 11.529], [3.85, 4.76, 8.706], [0.479, 8.653, 11.998], [6.654, 7.979, 17.167], [6.853, 7.936, 10.202], [1.39, 4.859, 12.634], [6.465, 2.39, 7.488], [6.219, 4.331, 12.718], [0.601, 6.838, 10.058], [3.836, 8.441, 15.682], [6.952, 4.492, 20.67], [3.138, 8.473, 18.465], [5.152, 0.558, 22.261], [8.644, 1.82, 23.84], [3.756, 7.221, 16.791], [0.912, 2.681, 15.314], [1.399, 9.799, 15.906], [6.89, 2.971, 24.269], [5.235, 4.186, 18.474], [10.443, 8.883, 18.636], [10.39, 4.405, 22.738], [10.428, 10.03, 20.463], [5.152, 5.808, 22.256], [10.397, 0.529, 24.214], [1.641, 0.563, 22.257], [5.146, 7.067, 23.837], [10.797, 2.204, 19.816], [5.256, 8.587, 14.988], [10.4, 8.22, 24.267], [8.648, 8.536, 22.454], [5.149, 8.534, 22.449], [6.866, 9.933, 20.638], [1.436, 2.52, 17.291], [5.145, 1.82, 23.84], [6.612, 1.477, 16.776], [5.16, 5.426, 20.073], [8.984, 7.54, 19.211], [6.941, 3.096, 17.805], [1.792, 10.087, 18.585], [1.642, 1.82, 23.839], [5.046, 9.447, 18.828], [1.641, 3.287, 22.448], [1.643, 7.071, 23.834], [3.481, 1.796, 19.434], [7.878, 8.933, 15.108], [1.852, 5.895, 20.128], [6.901, 0.53, 24.212], [5.144, 3.282, 22.445], [3.394, 5.778, 24.199], [10.397, 9.657, 22.741], [8.64, 5.813, 22.257], [3.393, 4.401, 22.735], [8.642, 3.286, 22.45], [1.636, 5.811, 22.254], [8.871, 2.238, 17.965], [6.518, 1.861, 19.517], [3.34, 9.967, 20.685], [10.446, 3.665, 18.337], [3.374, 4.548, 20.66], [3.394, 8.218, 24.265], [10.332, 10.249, 17.051], [5.057, 0.527, 20.083], [1.379, 7.734, 19.65], [6.895, 5.778, 24.213], [1.669, 4.918, 18.391], [6.894, 8.22, 24.271], [6.961, 8.577, 18.975], [6.9, 9.653, 22.743], [8.652, 0.562, 22.259], [1.777, 0.801, 20.105], [8.476, 5.789, 20.064], [6.893, 4.405, 22.74], [9.584, 2.086, 15.044], [10.392, 2.972, 24.267], [3.394, 0.528, 24.208], [8.646, 7.068, 23.841], [3.393, 2.969, 24.265], [10.396, 4.93, 20.401], [10.418, 4.359, 16.317], [1.646, 8.537, 22.443], [10.391, 5.779, 24.209], [3.397, 9.653, 22.74], [3.739, 6.816, 19.547], [8.447, 0.486, 16.034], [1.774, 0.973, 14.835], [5.246, 4.919, 15.112], [1.243, 8.016, 17.172], [8.542, 4.67, 18.414], [1.612, 6.126, 15.632], [9.442, 7.774, 13.468], [6.935, 4.021, 15.989], [6.767, 6.466, 15.05], [0.04, 9.546, 14.454], [8.402, 9.945, 18.462], [6.621, 6.874, 19.958], [1.083, 10.558, 12.862], [1.76, 4.037, 14.068], [3.284, 3.427, 17.966], [9.908, 6.786, 15.516], [2.528, 8.185, 14.755], [3.476, 4.463, 16.155], [8.586, 5.162, 15.428], [8.651, 1.079, 19.99], [5.134, 8.953, 11.923]]}, "run_times": ["melt and quench of 2 cells with the learned potential PET-MAD, 64 runs (166 atoms): 2,127 to 7,478 s each on 4 vCPUs (AMD EPYC, Intel Xeon).", "r²SCAN relaxation, 128 runs (166 atoms): 109 to 1,569 s each on 16 vCPUs (AMD EPYC, Intel Xeon).", "HSE06 single point, 4 runs (166 atoms): 486 to 1,029 s each on 16 vCPUs (AMD EPYC, Intel Xeon)."]}